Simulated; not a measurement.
{"title": "On bare wurtzite ZnO(10-10), WCl₆ converts the oxide: one Zn atom leaves with Cl ligands, and the rest of the reagent stays", "sort": "conversion", "process": "A model of a step in thermal atomic layer etching. Materials and reagents are varied systematically, so this pair needn't be a known or workable etch.", "surface": "bare wurtzite ZnO(10-10). The reacting atom is one of the top Zn atoms, chosen for its low coordination. It starts with 3 O as neighbours.", "notation": "Each energy is that of its equation's right side less the left, so it's negative where energy is released. What isn't in square brackets is a gas.", "series": [{"series": "On oxides, WCl₆ converts the oxide: a metal atom leaves with Cl ligands, and the rest of the reagent stays", "what_changes": "the surface", "here": "bare wurtzite ZnO(10-10)"}, {"series": "On bare wurtzite ZnO(10-10), a reagent converts the oxide: one Zn atom leaves with Cl ligands, and the rest of the reagent stays", "what_changes": "the reagent", "here": "WCl₆"}], "method": {"slab": "The slab was cut from the bulk crystal, with 4 bilayers, of which the lowest 2 are held. Its back is bare and relaxed. For this record DFT relaxed all but the 64 held atoms of the slab's 128 (Zn₆₄O₆₄), in a periodic cell of 12.23 by 12.23 Å at 116° (1.34 nm²) that is 30 Å high.", "dft": "Plane-wave PAW DFT in our DFT code, with a cutoff of 570 eV (around which the plane waves fade out), the Γ point alone, Gaussian smearing of 0.02 eV and a dipole correction. Each gas is one molecule in a box, at the same cutoff. Structures were converged on r²SCAN+rVV10's own forces, to 0.03 eV/Å unless a doubt says otherwise, by our optimiser, in which a learned potential only chooses the next point. Each energy is then a single point with a search for lower electronic states, magnetic ones included. The values in HSE06-D3(BJ), rev-vdW-DF2, RPBE and ωB97M-V are such single points on r²SCAN+rVV10's structures, and not those methods' own minima or saddles. RPBE has no dispersion term, so can put a state that dispersion binds, as it does a large adsorbed molecule, far too high.", "search": "Each changed surface was searched with the potential PET-MAD-S 1.6, learned from r²SCAN without spin, with D3(BJ) added, in 624 relaxations from random starts, short hot dynamics, ligands placed anew and hops of anions. Only forms in which every ligand is whole and bonded to some metal atom or the new centre, and no other metal atom has moved by over 1.6 Å, were counted. Those counts include a deeper search, from new starts and with more moves of anions, for the surface with 1 W in place of its Zn atom, and 4 Cl adsorbed. Molecules' shapes and spins were searched with the learned potential OrbMol-v2. DFT relaxed the lowest one or few of each, and its own lowest is given. A lower form may exist."}, "known_errors": ["This sort of step hasn't been checked against measurements on surfaces.", "A search with twice the effort and another seed led DFT to a form of one of the changed surfaces over 0.1 eV lower in 11 of 46 repeated cases (by up to 1.33 eV). Those repeats were made without any deeper search. On halides, slabs with 1.5 to 2.1 times the atoms changed 12 cases' energies by 0.076 eV on average (2.1% of their mean size), and by at most 0.22. VASP, on the same structures and where it found the same total moments, changed 26 cases' energies by 0.035 eV on average (1.3% of their mean size), and by at most 0.18. A finer k-mesh changed 24 cases' energies by 0.007 eV on average (0.2% of their mean size), and by at most 0.08.", "With two or more ligands on the atom, one search alone can miss a far lower form. ", "Molecules and crystals passed our check of the changes between like cases, against measured or tabulated enthalpies, which include the vibrations that these energies lack. r²SCAN+rVV10's mean errors, with their shares of the enthalpies' mean size, were 0.17 eV (5%) for 19 sublimations of halides, 0.10 eV (9%) for 13 gaseous dimers and adducts, 0.31 eV (33%) for 9 gas reactions that each exchange two to four F for Cl (half of it from InF₃ alone) and 0.33 eV (35%) for 4 reactions that form gaseous acetylacetonates. In the first two groups its values mostly lie above the enthalpies. On r²SCAN+rVV10's structures the four shares were 4, 8, 50 and 52% in HSE06-D3(BJ); 11, 10, 39 and 46% in rev-vdW-DF2; 43, 42, 41 and 53% in RPBE; 4, 5, 35 and 24% in ωB97M-V.", "Energies are electronic ones, extrapolated to no smearing, with no zero-point, thermal or entropy terms and no spin–orbit coupling. They hold for this slab and coverage, and the slab's size wasn't varied for this case.", "These are differences between minima. No barrier was calculated, nor any decomposition of the ligands, and each gas is the one written molecule, though some would condense or form larger ones.", "A conversion counts from the free reagent and the bare surface, so it includes the binding of all that stays. The merely adsorbed reagent may lie far lower, so a negative value doesn't show that the oxide is etched."], "values": [{"quantity": "energy of the conversion", "definition": "[the starting surface] + WCl₆ → [the surface with 1 W in place of its Zn atom, and 4 Cl adsorbed] + ZnCl₂", "eV": {"r²SCAN+rVV10": -5.83, "HSE06-D3(BJ)": -6.31, "rev-vdW-DF2": -5.3, "RPBE": -5.02, "ωB97M-V": -6.7}, "agreement": "The 4 methods with dispersion agree on the sign, and span 1.40 eV, or 24% of r²SCAN+rVV10's value. RPBE, without dispersion, has the same sign as r²SCAN+rVV10."}], "notes": ["In the search for the surface with 1 W in place of its Zn atom, and 4 Cl adsorbed, the learned potential met a form 0.14 eV below its own lowest, in which the surface rebuilt itself, and which DFT didn't calculate. That form was passed over, so the state may be metastable.", "In the converted surface, 1 of the surface's own O has changed site. That state's energy includes this, on which the methods can differ much."], "states": {"about": "All of these are r²SCAN+rVV10's, unless a key names another method. An atom's number is its place in the cell, and a bonded neighbour is any atom within about 1.3 times the sum of the covalent radii. A slab's gap and edges are those of the whole thin slab at its k-points, surface states and underside included, so they aren't the material's own. Where a molecule has no bound empty level, its LUMO is a state of its box. The dipole is the whole cell's, and is positive where its positive end is on top. Numbers differ from state to state. Positions are those of the reacting atom, its ligands and their bonded neighbours, or of the atoms around a vacancy, with the vacuum along +z.", "each": [{"state": "the starting surface", "formula": "Zn₆₄O₆₄", "bonded_neighbours_Å": {"Zn115": "O123 1.84, O107 1.91, O110 1.91"}, "bonds_that_tie_it_to_the_surface_Å": {"Zn115": [1.84, 1.91, 1.91]}, "bader_charges_e": {"Zn115": 1.25}, "gap_eV": {"r²SCAN+rVV10": 1.26, "HSE06-D3(BJ)": 2.55}, "band_edges_from_the_vacuum_eV": {"r²SCAN+rVV10": {"highest_filled": -5.91, "lowest_empty": -4.65}, "HSE06-D3(BJ)": {"highest_filled": -6.72, "lowest_empty": -4.17}}, "dipole_e_Å": -0.02}, {"state": "WCl₆", "formula": "WCl₆", "bonded_neighbours_Å": {"W1": "Cl2 2.29, Cl6 2.29, Cl4 2.29, Cl7 2.29, Cl5 2.29, Cl3 2.29"}, "bader_charges_e": {"W1": 2.55, "Cl7": -0.42}}, {"state": "the surface with 1 W in place of its Zn atom, and 4 Cl adsorbed", "formula": "WZn₆₃O₆₄Cl₄", "other_starts_relaxed_by_dft_lie_higher_by_eV": [0.02, 0.14, 0.2, 0.41, 0.59], "bonded_neighbours_Å": {"W128": "O127 1.70, O122 1.86, O110 1.90, O125 1.95, O107 1.98"}, "bonds_that_tie_it_to_the_surface_Å": {"W128": [1.86, 1.9, 1.95, 1.98]}, "ligands'_bonds_to_metal_atoms_Å": ["Cl: Cl129–Zn101 2.29, Cl129–Zn102 2.29", "Cl: Cl130–Zn118 2.41, Cl130–Zn119 2.27", "Cl: Cl131–Zn114 2.21", "Cl: Cl132–Zn116 2.38, Cl132–Zn117 2.29"], "bader_charges_e": {"W128": 2.98, "Cl129": -0.61, "Cl130": -0.58, "Cl131": -0.63, "Cl132": -0.58, "sum over the ligands": -2.41}, "gap_eV": {"r²SCAN+rVV10": 1.37, "HSE06-D3(BJ)": 2.67}, "band_edges_from_the_vacuum_eV": {"r²SCAN+rVV10": {"highest_filled": -6.92, "lowest_empty": -5.55}, "HSE06-D3(BJ)": {"highest_filled": -7.84, "lowest_empty": -5.17}}, "dipole_e_Å": -0.75}, {"state": "ZnCl₂", "formula": "ZnCl₂", "bonded_neighbours_Å": {"Zn1": "Cl3 2.05, Cl2 2.05"}, "bader_charges_e": {"Zn1": 1.09, "Cl2": -0.55, "Cl3": -0.55}, "homo_lumo_gap_eV": {"r²SCAN+rVV10": 5.9, "HSE06-D3(BJ)": 6.79}}]}, "run_times": ["r²SCAN+rVV10 relaxation in our DFT code, with the learned potential PET-MAD choosing the steps, 7 runs (128 to 132 atoms): 30 to 150 s each on 16 vCPUs (AMD EPYC, Intel Xeon).", "r²SCAN+rVV10 single point in our DFT code, with a search for lower electronic states, 7 runs (128 to 132 atoms): 71 to 356 s each on 16 vCPUs (AMD EPYC, AMD EPYC 9755, Intel Xeon).", "search for low forms with the learned potential PET-MAD and D3(BJ), 3 runs (129 to 132 atoms): 1,742 to 4,778 s each on 16 vCPUs (AMD EPYC).", "search for low forms with the learned potential PET-MAD and D3(BJ), 2 runs (128 to 129 atoms): 1,570 to 2,413 s each on 32 vCPUs (AMD EPYC).", "rev-vdW-DF2 single point in our DFT code, with a search for lower electronic states, 2 runs (128 to 132 atoms): 40 to 56 s each on 16 vCPUs (AMD EPYC).", "RPBE single point in our DFT code, with a search for lower electronic states, 2 runs (128 to 132 atoms): 31 to 52 s each on 16 vCPUs (AMD EPYC).", "HSE06-D3(BJ) single point in our DFT code, with a search for lower electronic states (128 atoms): 13 s on one H200.", "ωB97M-V single point in our DFT code, with a search for lower electronic states (128 atoms): 30 s on one H100.", "search for a molecule's low forms with the learned potential OrbMol-v2, 2 runs (3 to 7 atoms): 17 s each on 8 vCPUs (AMD EPYC, Intel Xeon).", "r²SCAN+rVV10 relaxation of a molecule in our DFT code, with the learned potential OrbMol-v2 choosing the steps, 2 runs (3 to 7 atoms): 16 to 18 s each on 16 vCPUs (AMD EPYC).", "r²SCAN+rVV10 single point of a molecule in our DFT code, with a search for lower electronic states, 2 runs (3 to 7 atoms): 41 to 52 s each on 8 vCPUs (AMD EPYC).", "rev-vdW-DF2 single point of a molecule in our DFT code, with a search for lower electronic states, 2 runs (3 to 7 atoms): 23 to 26 s each on 8 vCPUs (AMD EPYC).", "RPBE single point of a molecule in our DFT code, with a search for lower electronic states, 2 runs (3 to 7 atoms): 10 to 12 s each on 8 vCPUs (AMD EPYC).", "HSE06-D3(BJ) single point of a molecule in our DFT code, with a search for lower electronic states (7 atoms): 8 s on one H200.", "ωB97M-V single point of a molecule in our DFT code, with a search for lower electronic states (7 atoms): 18 s on one H200.", "HSE06-D3(BJ) single point in our DFT code, with a search for lower electronic states (132 atoms): 429 s on 16 vCPUs (AMD EPYC).", "ωB97M-V single point in our DFT code, with a search for lower electronic states (132 atoms): 1,290 s on 16 vCPUs (AMD EPYC).", "HSE06-D3(BJ) single point of a molecule in our DFT code, with a search for lower electronic states (3 atoms): 24 s on 8 vCPUs (AMD EPYC).", "ωB97M-V single point of a molecule in our DFT code, with a search for lower electronic states (3 atoms): 72 s on 8 vCPUs (AMD EPYC)."]}